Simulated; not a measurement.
{"formula": "TlCuFeSe2", "space_group": "I-4m2", "property": "magnetic ground state among collinear orders", "method": {"name": "r²SCAN", "program": "dft", "known_error": "On insulators without a U in our tests, it told rightly whether a magnet has a net moment or is an antiferromagnet in 124 of 135, missed measured ordered moments by 0.4 μB on average, and gave an order to 9 of 22 that really have none. Its competing phases and elements may have used any of our builds. Put on one zero, their energies agreed within 0.13 meV per atom in nine of ten, but about one magnetic run in fifty ended in another state."}, "notes": ["The moments are spins alone, and a site's is that within a sphere whose radius is about 0.4 of its atom's shortest bond.", "The values with spin–orbit coupling rest on a further run, with no atom moved and the spins started along c. All the others leave it out.", "The ground state's two gaps alone don't show whether spin–orbit coupling has inverted the bands.", "r²SCAN's large moments can open a gap in a chalcogenide or pnictide of Fe, Co or Ni that is really a metal, as FeSe is, though a real gap may also be over twice as wide."], "caution": "Some of these results are doubtful; see the notes after them.", "structure": {"cell": {"a": 3.969, "c": 14.096}, "sites": [["Tl", "2a", 0, 0, 0], ["Cu", "2c", 0, 0.5, 0.25], ["Fe", "2d", 0, 0.5, 0.75], ["Se", "4e", 0, 0, 0.3552]], "relaxed_in": "r²SCAN", "starting_structure": "a calculated one from the Materials Project"}, "values": {"magnetic_order": "antiferromagnetic", "kind_of_order_is_decided_in_this_method": false, "net_moment_μB_per_formula_unit": 0.0, "site_moments_μB": {"Cu": [0.03, -0.03], "Fe": [3.16, -3.16]}, "with_spin_orbit": {"sizes_of_spin_moments_μB": {"Fe": 3.16}}, "without_it_on_the_same_k_points": {"sizes_of_spin_moments_μB": {"Fe": 3.16}}, "list_of_orders": [{"order": "the ground state's order (spins opposed in all of the Fe–Fe pairs at 3.99 Å and half at 7.57 Å)", "energy_meV_per_magnetic_atom": -52}, {"order": "spins opposed in half of the Fe–Fe pairs at 3.99 Å and half at 7.57 Å", "energy_meV_per_magnetic_atom": -20}, {"order": "spins opposed in none of the Fe–Fe pairs at 3.99 Å and all at 7.57 Å", "energy_meV_per_magnetic_atom": -5.6}, {"order": "parallel spins", "energy_meV_per_magnetic_atom": 0}]}, "ground_state": {"method": "r²SCAN", "program": "dft", "energy_above_hull_meV_per_atom": 45}, "notes_on_the_results": {"notes": ["By their coarse meshes of k-points, the list's energies can be several meV off.", "The magnetic order is undecided, since the states that were compared may fill their orbitals differently. The values are for the one that ends lowest. Spins are opposed in all of the Fe–Fe pairs at 3.97 Å and in none at 5.61 Å. The spins form alternating (110) layers, 2.8 Å apart.", "This is the lowest state found from five collinear starts. The list's distances and energies, per Fe, are from rougher runs with fewer k-points, on the structure relaxed from parallel spins. With the two compared states relaxed and with the full k-points, this state lies 103 meV per Fe below parallel spins. The list leaves out the state without moments, which lies at +1855.", "This order drops a symmetry axis through the Fe ions, whose partly filled d level can then take a filling of its orbitals that parallel spins may have missed. So its difference from parallel spins may not be a coupling of the spins, and the order is in doubt.", "In its magnetic order, a distortion strains the crystal by up to 1.6%, which is averaged out in the structure that is given."]}}